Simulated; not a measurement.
{"formula": "SrLaTa2O3N3", "space_group": "P1", "property": "piezoelectric response", "method": {"name": "r²SCAN, from the Berry phases and stresses of strained cells, the Born charges and the vibrations at Γ, at 0 K", "program": "dft", "known_error": "In our tests of r²SCAN on three crystals like wurtzite, d₃₃ was 2 to 20% from the measured one, and a soft crystal's coefficients, or those whose electrons' and atoms' parts largely cancel, can be much further off."}, "notes": ["The coefficients are the independent ones of one domain, in Voigt's notation, with x along a and y in the plane of a and b. e is for a held strain, and d for a free crystal. Both change sign in the inverted crystal.", "The values leave out spin–orbit coupling.", "The remaining notes are on the crystal's structure and ground state.", "The gap in r²SCAN is typically 20 to 30% too narrow, by our tests."], "values": {"largest_longitudinal_e_C_per_m2": 7.33, "largest_longitudinal_d_pC_per_N": 47.2, "largest_shear_d_pC_per_N": 75.7, "size_of_hydrostatic_d_pC_per_N": 27.8, "largest_longitudinal_g_mV_m_per_N": 55.9, "largest_thickness_coupling_k2_percent": 27.8, "largest_shear_thickness_coupling_k2_percent": 14.7, "largest_clamped_film_e31f_C_per_m2": 4.17, "largest_harvesting_figure_GPa": 12.3, "e_C_per_m2": {"e11": 0.02, "e12": -0.91, "e13": -2.46, "e14": 0.75, "e15": 2.06, "e16": 1.13, "e21": 0.72, "e22": 1.33, "e23": -0.62, "e24": 1.67, "e25": 0.31, "e26": 1.84, "e31": 2.56, "e32": 2.45, "e33": 6.65, "e34": 0.04, "e35": -0.46, "e36": 0.61}, "d_pC_per_N": {"d11": 9.4, "d12": 4.9, "d13": -22.0, "d14": 5.9, "d15": 17.1, "d16": 15.2, "d21": 7.7, "d22": 10.6, "d23": -16.2, "d24": 14.1, "d25": 2.6, "d26": 21.2, "d31": -8.5, "d32": -8.8, "d33": 43.9, "d34": 0.9, "d35": -3.1, "d36": -2.7}}, "structure": {"cell": {"a": 5.646, "b": 5.652, "c": 8.292, "alpha": 89.95, "beta": 89.92, "gamma": 89.09}, "sites": [["Sr", "1a", 0, 0, 0], ["Sr", "1a", 0.5019, 0.5237, 0.4972], ["La", "1a", 0.505, 0.4974, 0.9989], ["La", "1a", 1.0023, 0.0331, 0.5009], ["Ta", "1a", 0.0063, 0.5191, 0.755], ["Ta", "1a", 0.4925, 0, 0.7563], ["Ta", "1a", 0.505, 0.0224, 0.2557], ["Ta", "1a", 0.9945, 0.5061, 0.2555], ["O", "1a", 0.1999, 0.2154, 0.7583], ["O", "1a", 0.214, 0.2238, 0.2126], ["O", "1a", 0.2932, 0.7127, 0.2142], ["O", "1a", 0.7055, 0.2941, 0.7195], ["O", "1a", 0.786, 0.8013, 0.7069], ["O", "1a", 0.7949, 0.8043, 0.2647], ["N", "1a", 0.0307, 0.4905, 0.4858], ["N", "1a", 0.2871, 0.7149, 0.7561], ["N", "1a", 0.4413, 0.0126, 0.4845], ["N", "1a", 0.53, 0.0046, 0.9855], ["N", "1a", 0.7158, 0.2934, 0.2516], ["N", "1a", 0.9438, 0.5239, 0.985]], "relaxed_in": "r²SCAN", "starting_structure": "a calculated one from the Materials Project"}, "ground_state": {"method": "r²SCAN", "program": "dft", "energy_above_hull_meV_per_atom": 44, "magnetic_order": "none"}, "notes_on_the_results": {"notes": ["Elastic constants, with the atoms free and no field: C₁₁ = 311, C₁₂ = 89.2, C₁₃ = 135, C₂₂ = 299, C₂₃ = 132, C₃₃ = 205, C₄₄ = 124, C₅₅ = 120 and C₆₆ = 115 GPa, among others.", "The longitudinal e is largest in size along (x, y, z) = (−0.33, −0.09, 0.94), at +7.33 C/m². Of that, −0.31 comes from the electrons with the atoms held, and +7.64 from the atoms' shifts.", "A plate's most nearly longitudinal thickness vibration has a coupling k² of up to 27.8%, with the plate's normal along (x, y, z) = (0.02, 0.00, 1.00). Along it, the static permittivity with the cell held is 62.2, and the stiffness against stretching is 205 GPa. A shear thickness vibration's k² is up to 14.7%, with the normal along (x, y, z) = (−0.43, −0.55, 0.71). Its motion is along (x, y, z) = (0.46, 0.52, 0.72), with an e of 2.99 C/m² in size and a stiffness at zero field of 46.1 GPa. The static permittivity along that normal is 127.", "In a film that its substrate holds in the plane, the transverse coefficient e₃₁,f, which is the charge on its faces for a stretch in the plane, is up to 4.17 C/m² in size, with the film's normal along (x, y, z) = (−0.79, −0.50, 0.37). With that normal, e₃₁,f is +4.17 C/m² for a stretch along (x, y, z) = (0.38, 0.08, 0.92), against +1.55 for one across that. Of the +4.17, −0.36 comes from the electrons with the atoms held, and +4.53 from the atoms' shifts. The harvesting figure e₃₁,f²/ε is up to 12.3 GPa, with the normal along (x, y, z) = (−0.43, −0.82, 0.39), where e₃₁,f is 4.07 C/m² in size and the film's relative permittivity is 152.", "In size, the largest longitudinal d is 47.2 pC/N, along (x, y, z) = (−0.18, −0.10, 0.98). The largest voltage coefficient g of a plate with electrodes on its faces, which is d over the free crystal's permittivity, both along its normal, is 55.9 mV m/N, along (x, y, z) = (0.14, −0.03, 0.99). The largest shear coefficient of any cut is 75.7 pC/N in size, with the field along (x, y, z) = (−0.54, −0.54, 0.64), and the shear in a plane that contains the field. The hydrostatic coefficient, which is the polarisation that an equal pressure on all sides gives, is 27.8 pC/N in size."]}, "run_times": {"this_property": ["r²SCAN DFPT Γ-point phonons, permittivity and Born charges with their ground state (20 atoms, 90 k-points, further k-points of its own for the field's response): 2.9 min on 16 vCPUs (Intel Xeon).", "r²SCAN DFPT Γ-point phonons with their ground state (20 atoms, 350 k-points): 14 min on 16 vCPUs (Intel Xeon).", "r²SCAN single point with Berry-phase polarisation, 13 runs (20 atoms, 144 k-points): 11 to 75 s each on 16 vCPUs, summing to 5.8 min.", "Together these used 6.0 vCPU-hours."]}}